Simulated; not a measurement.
{"formula": "La6Rh2IrPt", "space_group": "R3", "property": "orbital make-up of the electronic states", "method": {"name": "r²SCAN, with Löwdin's projections of the states", "program": "our DFT code", "known_error": "In our tests on 61 crystals, our DFT code and VASP agreed within 0.05 eV on a centre and 1 point on a share nine times in ten, but another choice of orbitals often changes a share by 10 to 60% of itself, and typically moves a centre by 0.1 eV, or by 0.3 for an early metal's d and 0.7 for a metal's p."}, "notes": ["Our DFT code projects the states on free atoms' orbitals, made orthogonal by Löwdin's method, and our own script averages over energy, so counts and shares are approximate.", "A shell's centre is the mean energy of the middle 80% of its filled states, over all its element's atoms, and its marks are the means around their 10% and 90% points. Its count includes its share of the bonds, so a formally empty shell has one too.", "Energies are from the Fermi level, and states are counted down to −12 eV, or −17 for La 5d. A shell may have gaps between its marks, so its centre is a mean and needn't be a level. Weight in a distant band can pull a mark far out, and the centre too.", "Densities of states are of both spins, and are converged to about 5%, except beside narrow peaks and in dips. Those at the Fermi level are averaged over about 0.1 eV, so beside a steep edge they take in its tail.", "The rest of the states lies in shells that aren't named, such as most elements' outer s, or in no orbital, as between the atoms. Most metals' empty p shells aren't projected on, so their neighbours' counts and shares take in part of that weight.", "The d shell of La is wide enough to take in part of the neighbours' states, so its weight in the filled states and at the Fermi level can be too high.", "The f shell of La is empty in the free atom, so its count is mixed in from other states, and its weight in the filled states and at the Fermi level depends much on the projection.", "These states are calculated without spin–orbit coupling, which would split Ir 5d and Pt 5d."], "values": {"filled_shells": {"La 5d": {"electrons_per_atom": 2.0, "centre_eV": -2.24, "lower_mark_eV": -4.0, "upper_mark_eV": -0.4}, "La 4f": {"electrons_per_atom": 0.2, "centre_eV": -2.28, "lower_mark_eV": -3.7, "upper_mark_eV": -0.4}, "Rh 4d": {"electrons_per_atom": 8.4, "centre_eV": -2.6, "lower_mark_eV": -3.4, "upper_mark_eV": -2.0}, "Ir 5d": {"electrons_per_atom": 8.0, "centre_eV": -2.85, "lower_mark_eV": -3.6, "upper_mark_eV": -2.1}, "Pt 5d": {"electrons_per_atom": 8.9, "centre_eV": -3.84, "lower_mark_eV": -4.2, "upper_mark_eV": -2.8}}, "states_at_the_fermi_level_per_eV_per_atom": 0.67, "mean_states_per_eV_per_atom_in_ranges_from_the_fermi_level": {"−1.5 to 0 eV": 0.47, "−0.3 to 0 eV": 0.44, "0 to 0.3 eV": 0.8, "0 to 1.5 eV": 1.25}, "shares_at_the_fermi_level_percent": {"La 5d": 62, "La 4f": 7, "Rh 4d": 5, "Ir 5d": 2, "Pt 5d": 1, "the rest": 23}, "states_at_the_fermi_level_per_eV_per_atom_of_its_element": {"La 5d": 0.68, "La 4f": 0.077, "Rh 4d": 0.16, "Ir 5d": 0.15, "Pt 5d": 0.094}}, "structure": {"cell": {"a": 7.23, "c": 20.006}, "sites": [["La", "9b", -0.0003, 0.3382, 0], ["La", "9b", -0.0006, 0.6599, 0.8308], ["Rh", "3a", 0, 0, 0.0786], ["Rh", "3a", 0, 0, 0.5802], ["Ir", "3a", 0, 0, 0.4163], ["Pt", "3a", 0, 0, 0.9164]], "relaxed_in": "r²SCAN", "starting_structure": "a calculated one from the Alexandria database"}, "ground_state": {"method": "r²SCAN", "program": "our DFT code", "energy_above_hull_meV_per_atom": 34, "magnetic_order": "none"}, "notes_on_the_results": {"notes": ["Within 1.5 eV of the Fermi level the density of states, per eV and atom and averaged over about 0.1 eV, is highest (1.92) at +1.05 eV. It stays above half of that from +0.28 to +1.33 eV. Within 1.5 eV of the Fermi level it is lowest (0.27) at −1.45 eV."]}, "run_times": {"this_property": ["Our DFT code, r²SCAN single point with density of states (10 atoms, 6×6×6 k-mesh, 11×11×11 k-mesh for the density of states): 77 s on 16 vCPUs (AMD EPYC)."]}}